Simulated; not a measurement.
{"material": "amorphous SiO₂/largely crystalline HfO₂ with an oxide layer of 75% Ga and 25% Nd", "family": "dipole layers between amorphous silica and largely crystalline hafnia", "design": {"dopant": "Ga", "codopant": "Nd", "share": 25}, "added_cations_1e14_per_cm2": {"Ga": 5.44, "Nd": 1.81}, "method": "Learned potentials made this structure. NEP89 quenched the two films, and PET-MAD relaxed them, and then, with every mass set to 25 u, melted the middle of the stack at 5000 K, held it at 3200 K for 4.5 ps, cooled it to 1400 K in 9 ps and then to 100 K, and relaxed it. r²SCAN in our DFT code at 500 eV (PAW, Γ point, dipole correction) then relaxed it for up to 12 steps, towards 0.12 eV/Å. Atoms tagged 0 stayed where the potentials put them, and those tagged 2 moved as one body. The undoped stacks' and crystalline oxides' values were calculated beforehand in our DFT code, with the same PAW files. A threshold shift is the vacuum step of a blank, which is the same stack with a layer of HfO₂, less this stack's. The learned potential is poor for open 4f shells, so it melted La in place of Nd, and only the DFT relaxation tells the two apart. There Nd is trivalent, with its 4f electrons held in the core, so their levels are left out of the gap.", "check_against_measurements": "This method missed its check: for six elements, differences between mean shifts were 0.32 V off, where 0.25 was allowed and predicting no change gives 0.44. That supports a large change's direction, and not its size. The other quantities are unchecked. No measured shift was compared for Ga. No measured shift was compared for Nd.", "limits": "There is no silicon channel, gate metal or fixed charge, and the layer was put at the interface by hand. The potentials have no explicit long-range electrostatics. PET-MAD's energies favour large dipoles more than r²SCAN's do, so it probably exaggerates differences between layers. The slab's free faces can set its gap. The melt's height is fixed by an assumed volume for each oxide, which the added thickness mostly repeats.", "note": "This is one small glass. Its step scatters from glass to glass by 0.6 to 1.2 V, depending on the layer, so only the mean of many is a prediction. A state's shares are as our DFT code divides it among the atoms, and another division would give other shares.", "caution": "Some of these results are doubtful; see the notes after them.", "zero_of_the_shifts": "The blank only adds HfO₂ to HfO₂, which should shift nothing, yet its vacuum step lies 0.26 ± 0.05 V from that of the stack with no layer, for an unknown cause. So the zero of these shifts is unsure by about that much, and those from the blank were mostly more negative than the measured ones. This layer's mean shift is negative from the blank and positive from the stack with no layer, so the calculation doesn't show which way it moves a threshold.", "threshold_shift_of_all_cells_V": {"mean": -0.177, "standard_error": 0.075, "cells": 128, "mean_from_the_stack_with_no_layer": 0.088}, "r2SCAN": {"vacuum_step_hafnia_less_silica_eV": -2.0, "slab_gap_eV": 3.893, "highest_filled_state_shares": {"O": 0.94, "Si": 0.01, "Hf": 0.03, "Nd": 0.0, "Ga": 0.02}, "lowest_empty_state_shares": {"O": 0.41, "Si": 0.0, "Hf": 0.58, "Nd": 0.0, "Ga": 0.01}, "threshold_shift_V": 1.034, "largest_force_left_eV_per_angstrom": 0.071, "dopants": {"Ga": {"effective_coordination_number": 3.83, "oxygen_bond_angstrom": 1.836, "share_of_its_oxygens_on_Si": 0.39, "share_of_its_oxygens_on_Hf": 0.56}, "Nd": {"effective_coordination_number": 5.43, "oxygen_bond_angstrom": 2.374, "share_of_its_oxygens_on_Si": 0.0, "share_of_its_oxygens_on_Hf": 1.0}}, "Si_O_Si_bridges": 44, "oxygens_on_one_Si": 8, "O_O_bonds": 0}, "HSE06_on_that_structure": {"vacuum_step_hafnia_less_silica_eV": -2.1, "slab_gap_eV": 4.981}, "structure_from_the_learned_potentials": {"cell_angstrom": [10.5, 10.5, 29.0], "elements": "O Si Si Si O O O Si O O O O O O O Si O O Si Si O O Si O O Si O O Si O Si O Si O Si O O O Si O O O O O Si Si O O O Si O O O O Si O O Si O O O O O Si O Si O Si Si Si O O O O Hf O O O Hf Hf O Hf O Hf Hf O O Hf O O O O Hf O O O O Hf Hf O O O Hf O O Hf O O O O Hf O Hf Hf O O Hf Hf Hf O O O O O O O O O Hf O O Hf Hf Hf Hf O O O O Hf O O O O O Nd Ga Nd Ga O O Ga O O Ga O O Ga O Ga O O O O", "tags": "00010101100101010011101101110001011110000001000010010101011110101100010112121211111222221212111212222222112122211212121121221211112122121122211111111111111111111111", "positions_angstrom": [[7.743, 0.365, 5.665], [9.655, 6.299, 8.284], [7.18, 1.645, 6.54], [8.309, 6.626, 10.977], [1.966, 5.513, 5.867], [2.719, 3.777, 9.83], [10.245, 7.582, 7.499], [2.342, 9.326, 10.466], [1.659, 0.208, 10.976], [6.762, 8.245, 5.47], [7.498, 1.3, 8.118], [9.816, 10.197, 9.737], [8.402, 5.485, 7.633], [0.864, 2.215, 13.683], [0.429, 5.288, 8.205], [8.658, 9.663, 10.75], [3.124, 0.401, 6.891], [3.268, 7.054, 7.629], [1.779, 6.964, 12.191], [3.144, 4.402, 11.236], [6.991, 5.76, 10.667], [9.973, 4.476, 5.913], [5.465, 6.059, 11.099], [3.42, 1.626, 14.056], [5.882, 6.712, 7.458], [9.768, 5.476, 13.341], [8.065, 8.182, 10.778], [7.286, 10.385, 10.238], [1.796, 0.036, 7.761], [5.55, 1.588, 6.34], [4.544, 6.226, 8.216], [1.409, 8.137, 11.15], [3.195, 3.532, 8.308], [9.449, 6.357, 9.878], [10.143, 2.457, 12.643], [8.937, 1.636, 13.343], [9.892, 4.057, 12.596], [1.057, 1.199, 8.656], [6.973, 10.341, 8.667], [4.412, 6.795, 5.331], [4.245, 4.676, 7.834], [9.366, 8.758, 5.479], [4.045, 2.17, 8.416], [2.631, 3.563, 12.476], [7.913, 9.271, 6.06], [8.308, 4.665, 6.236], [7.144, 5.593, 5.432], [2.264, 9.379, 8.807], [4.737, 4.643, 11.426], [2.872, 6.86, 6.052], [5.365, 10.351, 8.309], [4.693, 6.6, 9.773], [7.734, 9.245, 7.708], [3.818, 9.213, 11.095], [6.051, 6.814, 5.846], [10.36, 2.03, 11.075], [7.751, 3.126, 6.21], [8.731, 0.014, 13.484], [2.861, 7.443, 13.354], [2.369, 5.809, 11.287], [0.627, 6.419, 13.229], [1.903, 3.441, 7.296], [8.692, 6.338, 12.519], [0.908, 4.65, 6.773], [2.664, 3.681, 15.201], [2.345, 2.82, 13.86], [0.64, 10.018, 6.79], [0.274, 8.526, 6.299], [4.538, 0.976, 7.458], [0.437, 0.843, 10.125], [1.712, 7.989, 5.661], [7.163, 10.161, 13.35], [8.725, 9.213, 17.806], [2.178, 5.811, 21.848], [9.799, 2.248, 19.476], [10.152, 2.316, 21.641], [9.381, 9.767, 14.757], [2.179, 9.312, 21.851], [4.716, 2.372, 19.542], [4.637, 5.818, 19.534], [3.534, 0.482, 19.452], [9.832, 5.767, 19.561], [6.058, 9.25, 18.188], [3.645, 9.31, 23.248], [6.309, 0.567, 22.146], [7.425, 2.318, 21.849], [4.897, 5.816, 21.664], [6.309, 7.565, 22.146], [3.349, 2.61, 17.939], [4.94, 0.564, 23.621], [8.541, 2.089, 17.838], [7.755, 4.067, 23.665], [10.059, 9.306, 19.48], [7.184, 7.624, 16.16], [3.215, 5.681, 17.969], [7.422, 9.317, 21.851], [3.222, 0.587, 16.47], [3.645, 2.31, 23.248], [8.902, 2.315, 23.229], [10.194, 7.566, 23.596], [7.754, 0.568, 23.664], [10.15, 5.814, 21.641], [3.644, 5.81, 23.246], [4.897, 9.316, 21.665], [0.81, 7.461, 19.826], [2.055, 0.727, 18.132], [2.497, 7.56, 23.664], [8.767, 0.43, 19.701], [2.497, 4.06, 23.664], [4.94, 7.562, 23.621], [1.065, 0.56, 22.129], [1.562, 9.663, 14.276], [1.943, 7.402, 17.929], [1.065, 4.06, 22.126], [6.044, 0.646, 20.011], [2.496, 0.56, 23.669], [4.298, 2.602, 15.976], [8.902, 5.814, 23.228], [2.049, 4.069, 18.489], [5.95, 4.076, 19.825], [10.195, 4.062, 23.597], [8.786, 4.056, 19.557], [10.192, 0.565, 23.597], [4.94, 4.064, 23.622], [5.987, 7.524, 20.074], [4.898, 2.317, 21.665], [5.819, 2.037, 17.843], [8.669, 6.027, 17.728], [4.744, 9.334, 19.641], [5.281, 4.355, 16.14], [2.18, 2.309, 21.85], [7.311, 7.604, 18.344], [1.064, 7.561, 22.126], [8.901, 9.315, 23.229], [7.276, 0.536, 18.193], [7.424, 5.816, 21.849], [5.914, 6.13, 17.981], [0.772, 4.128, 20.037], [7.755, 7.565, 23.663], [6.309, 4.066, 22.147], [10.15, 9.315, 21.641], [0.658, 5.573, 17.858], [0.784, 0.567, 19.961], [0.812, 2.364, 18.062], [3.519, 7.814, 19.227], [7.227, 3.98, 17.585], [1.726, 8.018, 14.901], [5.025, 6.554, 15.792], [8.234, 9.117, 15.948], [5.427, 7.071, 12.371], [0.49, 7.496, 16.169], [4.366, 8.527, 12.658], [4.636, 9.545, 14.215], [7.063, 0.027, 16.193], [3.047, 10.475, 14.738], [3.457, 4.093, 19.946], [8.763, 7.565, 19.792], [6.08, 0.281, 14.626], [1.173, 9.386, 18.053], [9.939, 6.063, 16.392], [3.059, 7.76, 16.226], [9.402, 5.232, 14.902], [9.401, 9.921, 12.145], [5.808, 1.999, 14.948]]}, "structure_after_r2SCAN": {"cell_angstrom": [10.5, 10.5, 29.0], "elements": "O Si Si Si O O O Si O O O O O O O Si O O Si Si O O Si O O Si O O Si O Si O Si O Si O O O Si O O O O O Si Si O O O Si O O O O Si O O Si O O O O O Si O Si O Si Si Si O O O O Hf O O O Hf Hf O Hf O Hf Hf O O Hf O O O O Hf O O O O Hf Hf O O O Hf O O Hf O O O O Hf O Hf Hf O O Hf Hf Hf O O O O O O O O O Hf O O Hf Hf Hf Hf O O O O Hf O O O O O Nd Ga Nd Ga O O Ga O O Ga O O Ga O Ga O O O O", "tags": "00010101100101010011101101110001011110000001000010010101011110101100010112121211111222221212111212222222112122211212121121221211112122121122211111111111111111111111", "positions_angstrom": [[7.743, 0.365, 5.665], [9.655, 6.299, 8.284], [7.18, 1.645, 6.54], [8.229, 6.612, 10.914], [1.966, 5.513, 5.867], [2.696, 3.734, 9.824], [10.245, 7.582, 7.499], [2.288, 9.319, 10.454], [1.608, 0.2, 10.977], [6.762, 8.245, 5.47], [7.498, 1.3, 8.118], [9.81, 10.135, 9.721], [8.402, 5.485, 7.633], [0.597, 2.265, 13.632], [0.429, 5.288, 8.205], [8.617, 9.605, 10.692], [3.124, 0.401, 6.891], [3.268, 7.054, 7.629], [1.705, 6.933, 12.118], [3.048, 4.394, 11.227], [6.93, 5.686, 10.698], [9.973, 4.476, 5.913], [5.405, 6.009, 11.126], [3.141, 1.622, 13.966], [5.882, 6.712, 7.458], [9.646, 5.466, 13.222], [7.952, 8.148, 10.602], [7.282, 10.413, 10.235], [1.796, 0.036, 7.761], [5.55, 1.588, 6.34], [4.544, 6.226, 8.216], [1.335, 8.136, 11.117], [3.195, 3.532, 8.308], [9.421, 6.313, 9.879], [9.928, 2.468, 12.528], [8.714, 1.612, 13.165], [9.667, 4.068, 12.426], [1.057, 1.199, 8.656], [6.973, 10.341, 8.667], [4.412, 6.795, 5.331], [4.245, 4.676, 7.834], [9.366, 8.758, 5.479], [4.045, 2.17, 8.416], [2.411, 3.612, 12.449], [7.913, 9.271, 6.06], [8.308, 4.665, 6.236], [7.144, 5.593, 5.432], [2.264, 9.379, 8.807], [4.632, 4.626, 11.499], [2.872, 6.86, 6.052], [5.365, 10.351, 8.309], [4.676, 6.562, 9.783], [7.734, 9.245, 7.708], [3.764, 9.185, 11.062], [6.051, 6.814, 5.846], [10.256, 2.0, 11.0], [7.751, 3.126, 6.21], [8.546, -0.002, 13.392], [2.778, 7.383, 13.304], [2.313, 5.823, 11.176], [0.554, 6.341, 13.133], [1.903, 3.441, 7.296], [8.616, 6.442, 12.472], [0.908, 4.65, 6.773], [2.392, 3.67, 15.164], [2.088, 2.836, 13.806], [0.64, 10.018, 6.79], [0.274, 8.526, 6.299], [4.538, 0.976, 7.458], [0.396, 0.817, 10.096], [1.712, 7.989, 5.661], [6.98, 10.116, 13.266], [8.402, 9.214, 17.655], [1.829, 5.826, 21.681], [9.465, 2.272, 19.309], [9.802, 2.331, 21.475], [9.159, 9.844, 14.732], [1.83, 9.327, 21.684], [4.353, 2.375, 19.383], [4.281, 5.854, 19.369], [3.193, 0.491, 19.295], [9.499, 5.784, 19.404], [5.736, 9.278, 18.038], [3.296, 9.325, 23.082], [5.96, 0.582, 21.98], [7.076, 2.333, 21.682], [4.548, 5.831, 21.498], [5.96, 7.58, 21.98], [3.006, 2.601, 17.794], [4.591, 0.579, 23.454], [8.176, 2.158, 17.71], [7.406, 4.082, 23.498], [9.734, 9.325, 19.31], [6.857, 7.657, 15.988], [2.868, 5.686, 17.85], [7.073, 9.332, 21.685], [2.926, 0.535, 16.353], [3.296, 2.325, 23.082], [8.553, 2.33, 23.062], [9.845, 7.581, 23.429], [7.404, 0.583, 23.497], [9.801, 5.83, 21.475], [3.295, 5.825, 23.08], [4.548, 9.331, 21.499], [0.481, 7.468, 19.67], [1.724, 0.736, 17.958], [2.148, 7.575, 23.498], [8.434, 0.445, 19.527], [2.148, 4.076, 23.498], [4.591, 7.577, 23.455], [0.716, 0.576, 21.963], [1.356, 9.596, 14.083], [1.629, 7.405, 17.781], [0.716, 4.075, 21.96], [5.703, 0.675, 19.844], [2.147, 0.575, 23.503], [4.082, 2.613, 15.866], [8.553, 5.829, 23.062], [1.716, 4.066, 18.324], [5.612, 4.093, 19.639], [9.846, 4.077, 23.431], [8.445, 4.089, 19.44], [9.843, 0.58, 23.43], [4.591, 4.079, 23.456], [5.66, 7.545, 19.911], [4.549, 2.332, 21.499], [5.464, 2.067, 17.665], [8.323, 6.018, 17.549], [4.41, 9.353, 19.475], [5.03, 4.37, 16.006], [1.83, 2.324, 21.684], [6.98, 7.632, 18.182], [0.715, 7.576, 21.96], [8.552, 9.33, 23.062], [6.944, 0.579, 18.029], [7.075, 5.831, 21.683], [5.562, 6.177, 17.816], [0.434, 4.13, 19.872], [7.406, 7.58, 23.497], [5.96, 4.081, 21.981], [9.801, 9.33, 21.475], [0.323, 5.581, 17.717], [0.443, 0.589, 19.8], [0.466, 2.367, 17.896], [3.195, 7.822, 19.092], [6.852, 4.039, 17.574], [1.517, 7.978, 14.776], [4.784, 6.573, 15.613], [7.921, 9.149, 15.798], [5.355, 7.03, 12.398], [0.24, 7.478, 16.015], [4.278, 8.488, 12.615], [4.434, 9.56, 14.131], [6.767, 0.069, 16.057], [2.804, 10.448, 14.611], [3.118, 4.089, 19.796], [8.429, 7.571, 19.626], [5.846, 0.328, 14.452], [0.852, 9.39, 17.907], [9.645, 6.065, 16.256], [2.824, 7.742, 16.12], [9.264, 5.188, 14.761], [9.272, 9.802, 12.135], [5.541, 2.037, 14.751]]}, "notes_on_the_results": {"known_limit": "Where our DFT code holds a lanthanide's 4f shell in the core, it uses pslibrary's PAW files with an added f projector. That projector was set by agreement with VASP, so a repeat in VASP isn't wholly independent. "}, "run_times": ["melt and quench of 2 cells with the learned potential PET-MAD, 64 runs (164 atoms): 2,640 to 5,559 s each on 4 vCPUs (AMD EPYC, Intel Xeon).", "r²SCAN relaxation in our DFT code, 128 runs (164 atoms): 117 to 1,167 s each on 16 vCPUs (AMD EPYC, Intel Xeon).", "HSE06 single point in our DFT code, 4 runs (164 atoms): 481 to 775 s each on 16 vCPUs (AMD EPYC, Intel Xeon)."]}